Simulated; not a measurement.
{"formula": "Y3Au4Si4", "space_group": "Immm", "property": "optical response and colour of a metal", "method": {"name": "r²SCAN", "program": "dft", "known_error": "In our tests on 21 metals, its reflectance near 633 nm missed the measured one by 4 percentage points in the median, but by 19 to 28 in copper, TiN and AuAl₂, and in an earlier test by 38 in VN."}, "notes": ["The spectrum is that of independent particles, without local fields or spin–orbit coupling. The free electrons' damping isn't calculated, but taken as 0.1 eV. The transitions between bands are smeared by 0.1 eV, and their lifetimes, which would smooth peaks and dips, are left out.", "A reflectance is a flat surface's at normal incidence, and the colour is that of its mirror reflection in daylight. They and ε are means over polarisations. The film is free-standing and has that mean ε, and the sunlight is AM1.5G. The sphere is far smaller than the wavelength, and a value for a range is a mean over photon energy. The dip is the lowest clear local minimum from 390 to 750 nm, and its place is only rough.", "r²SCAN puts the filled d bands of Au too high, so any transitions from them begin too low, in a true metal by some tenths of an eV.", "The lowest plasmon is taken as the first energy at which ε₁ rises through zero with an ε₂ under 2, or under 5 if that zero is sharp. The strongest peak of energy loss can lie far higher. Over 8 eV ε₁ often grazes zero, so the plasmon can be many eV wide, and another zero could have counted. Its energy hasn't been tested against measurement."], "caution": "The crystal's structure or ground state is in some doubt; see the notes after the results.", "structure": {"cell": {"a": 4.276, "b": 6.922, "c": 14.143}, "sites": [["Y", "2a", 0, 0, 0], ["Y", "4j", 0.5, 0, 0.3736], ["Au", "8l", 0, 0.2995, 0.3349], ["Si", "4h", 0, 0.1755, 0.5], ["Si", "4i", 0, 0, 0.2165]], "relaxed_in": "r²SCAN", "starting_structure": "a guess, made by putting other elements into another crystal's structure, and relaxing or resizing it with learned potentials"}, "values": {"unscreened_plasma_energy_of_free_electrons_eV": 2.85, "least_unscreened_plasma_energy_over_polarisations_eV": 2.06, "polarisation_of_plasmon_and_onset": "along a", "lowest_plasmon_eV": 14.94, "interband_onset_eV": null, "reflectance_percent": {"450 nm": 50, "550 nm": 51, "633 nm": 49, "650 nm": 49}, "permittivity_at_633_nm": {"ε1": 8.7, "ε2": 20}, "dip_in_reflectance": {"wavelength_nm": 400, "reflectance_percent": 49}, "interband_ε2": {"0.5 eV": 42, "0.75 eV": 17, "1 eV": 21, "1.25 eV": 21, "1.5 eV": 24, "2 eV": 20, "3 eV": 17, "5 eV": 7.7}, "colour_CIELAB": {"L*": 76, "a*": -1, "b*": 0, "C*": 1}, "sunlight_absorbed_by_an_opaque_piece_percent": 49, "daylight_through_a_10_nm_film_percent": 21, "width_of_hyperbolic_range_eV": 0.0, "absorption_of_a_small_sphere_in_water_um2_per_um3": {"400 to 700 nm": 12, "700 to 1350 nm": 4.8}, "mean_interband_ε2_from_800_to_2500_nm": 22}, "ground_state": {"method": "r²SCAN", "program": "dft", "energy_above_hull_meV_per_atom": 41, "magnetic_order": "none"}, "notes_on_the_results": {"notes": ["The free electrons' plasma energy is 2.85 eV (3.9 along a, 2.2 along b and 2.1 along c). The plasmon is given for light polarised along a, where the crystal conducts best. That polarisation's ε₁ first rises through zero at 1.12 eV, but with an ε₂ of 18 that is too damped to count as a plasmon. The lowest zero that is sharp, or has little loss, is the plasmon at 14.94 eV.", "Up to 8 eV, the mean ε₂ of the transitions between bands has a local peak of 24 at 1.5 eV. For light polarised along a, the ε₂ of the transitions between bands is already over 1 at 0.3 eV, the lowest energy that is looked at, so no onset is given. A clear window, in which it stays under 1 just above the plasmon, is looked for only where the plasmon lies under 5 eV.", "At 633 nm, depending on the polarisation, it reflects 46% along a, 48% along b and 52% along c, a contrast of 6 points.", "The absorption of a small sphere of it in water has no strong, clear peak between 0.5 and 5 eV, but rises to 65 μm² per μm³ by 5 eV. The sphere's plasmon needs ε₁ near −3.5 and a small ε₂.", "From 0.3 eV, the lowest energy that is looked at, to 1.11 eV, ε₁ is negative for one polarisation and positive for another, and that is the widest of several such stretches. But to count as hyperbolic it has to be larger in size than ε₂ in both, and no such range is 0.05 eV wide. Within that stretch it comes nearest at 0.73 eV, where ε is −21 + 22i along a, 12 + 15i along b and 19 + 20i along c.", "The remaining notes are on the crystal's structure and ground state.", "The crystal lies 41 meV per atom above another structure of this formula, one from OQMD in space group Immm too but with its atoms arranged differently."]}, "run_times": {"this_property": ["r²SCAN single point with independent-particle optics (11 atoms, 320 k-points, 160-point k-mesh for the optics, 139 bands, k·p interpolation between the k-points): 86 s on 4 vCPUs (AMD EPYC)."]}}